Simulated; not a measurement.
{"formula": "HgAu2Se2", "space_group": "C2/m", "property": "electric field gradients and quadrupole couplings", "method": {"name": "r²SCAN+rVV10", "program": "dft", "known_error": "These runs use's own PAW data, which differ from the ground state's."}, "notes": ["The gradients are for atoms at rest. Vzz is the tensor's principal value of largest size. A coupling is the size of eQVzz/h, for the isotope's tabulated quadrupole moment Q (Stone, IAEA, INDC(NDS)-0833, 2021).", "Spin–orbit coupling is left out, which can move the gradients at and beside Hg and Au. In our tests it moved some heavy elements' by next to nothing, and Bi's in Bi₂Se₃ by over half.", "We haven't compared a gradient at Hg with measurement, so the known error doesn't cover it.", "The remaining notes are on the crystal's structure and ground state.", "The gap in r²SCAN+rVV10 is typically 20 to 30% too narrow, by our tests."], "values": {"sites": {"Hg": {"Vzz_1e21_V_per_m2": -56.3, "asymmetry": 0.25, "isotope": "201Hg", "quadrupole_coupling_size_MHz": 527, "highest_NQR_line_MHz": 266}, "Au": {"Vzz_1e21_V_per_m2": -48.6, "asymmetry": 0.11, "Vzz_axis": "towards a neighbouring Se", "isotope": "197Au", "quadrupole_coupling_size_MHz": 643, "highest_NQR_line_MHz": 322}, "Se": {"Vzz_1e21_V_per_m2": 15.9, "asymmetry": 0.77}}}, "structure": {"cell": {"a": 7.832, "b": 7.236, "c": 4.694, "beta": 103.47}, "sites": [["Hg", "2a", 0, 0, 0], ["Au", "4f", 0.25, 0.25, 0.5], ["Se", "4i", 0.2888, 0, 0.8532]], "relaxed_in": "r²SCAN+rVV10", "starting_structure": "a calculated one from the Open Quantum Materials Database"}, "ground_state": {"method": "r²SCAN+rVV10", "program": "dft", "energy_above_hull_meV_per_atom": 37, "magnetic_order": "none"}, "notes_on_the_results": {"notes": ["Among the atoms of Au, Vzz lies along 2 different directions.", "By Löwdin's projections in the DFT code, Au's d orbitals hold 9.72 electrons, and dxy + dx²−y² − (dxz + dyz)/2 − dz² is +0.21, with z along the axis of Vzz. These counts move charge from anions to cations, so they compare only between sites with like neighbours, and to about 0.03 electron. A positive imbalance makes Vzz more positive, but uneven p orbitals, which aren't counted, often outweigh it.", "The gradient at Au is less sure than the known error says. Those of linear gold(I) were 11 to 38% too small, and those of square-planar gold(III) up to 1.9 mm/s off, most of all where the measured one is near zero."]}, "run_times": {"this_property": ["r²SCAN+rVV10 single point with electric field gradients (5 atoms, 320 k-points): 17 s on 4 vCPUs (Intel Xeon).", "r²SCAN+rVV10 single point (5 atoms, 320 k-points): 32 s on 4 vCPUs (Intel Xeon).", "Together these used 3.3 vCPU-minutes."]}}